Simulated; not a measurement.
{"formula": "LaTaO4", "space_group": "I4_1/a", "property": "large polarons", "method": {"name": "r²SCAN, by Fröhlich's model and Feynman's solution of it, from the band masses, the Born charges and the vibrations at Γ", "program": "dft", "known_error": "In our tests on six simple semiconductors and halides, the electrons' coupling lay within 20% of the value that follows from measurements in five (listed by Devreese, arXiv:cond-mat/0004497) and was half of it in CuCl (whose measured phonon we took from memory), and holes, edges of d or f bands and compounds of Pb, Bi or Po weren't tested."}, "notes": ["Spin–orbit coupling is left out. Where an edge is made of the levels of Ta, other than s levels, it can change that carrier's mass severalfold, and the other values change with the mass.", "Masses are in electron masses, at the polar phonons' energy from each band edge, and α is the Fröhlich coupling. The model leaves out short-range forces, which can trap a carrier whatever its α.", "Here k is in the reciprocal vectors of the cell that is given.", "The remaining notes are on the crystal's structure and ground state.", "In a wide-gap oxide of Ti, V, Nb, Ta, Mo or W, the gap in r²SCAN is typically 0 to 15% below the measured edge of absorption, by our tests."], "caution": "Some of these results are doubtful; see the notes after them.", "values": {"electron_frohlich_coupling": 6.14, "electron_polaron_binding_meV": null, "electron_polaron_mass_m_e": null, "hole_frohlich_coupling": null, "hole_polaron_binding_meV": null, "hole_polaron_mass_m_e": null, "mean_longitudinal_polar_phonon_meV": 59}, "structure": {"origin_choice": 2, "cell": {"a": 5.408, "c": 11.606}, "sites": [["La", "4a", 0, 0.25, 0.125], ["Ta", "4b", 0, 0.25, 0.625], ["O", "16f", 0.1621, 0.0079, 0.7116]], "relaxed_in": "r²SCAN", "starting_structure": "a calculated one from the Alexandria database"}, "ground_state": {"method": "r²SCAN", "program": "dft", "energy_above_hull_meV_per_atom": 13, "magnetic_order": "none"}, "notes_on_the_results": {"notes": ["ε∞ is 4.15 and ε₀ is 15.7, and 1/ε∞ − 1/ε₀, as a mean over directions, is 0.177. The longitudinal polar modes that screen most lie between 27 and 100 meV. One mean stands for them only roughly.", "Electrons, at a point near k = (0.41, 0.49, 0): the conductivity mass is 3.9, and α uses ⟨√m⟩² = 4.9, over 2 bands. Summed over the polar modes, α is 6.14, and with a mean phonon of 59 meV the length √(ħ/2mω) is 3.6 Å. The polaron is bound by 408 meV, and its mass is 410. With the band's anisotropy, the coupling is taken to add to the polaron's mass as α = 9.90 would in a round band. The bands' mixing, which is left out, would make the polaron heavier. By direction and band, the masses run from about 1.3 to 48 or more, so one mass stands for them only roughly. The polaron's binding and mass count as no value, since so strongly coupled a carrier may well trap itself and hop, which a large polaron's model doesn't describe.", "Holes, at a point near k = (0.02, 0.33, 1): the conductivity mass is 2.8, and α uses ⟨√m⟩² = 3.0. Summed over the polar modes, α is 4.83, and with a mean phonon of 59 meV the length √(ħ/2mω) is 4.7 Å. The polaron is bound by 305 meV, and its mass is 13. So heavy a carrier, with so short a length, may really be a small polaron, which this model doesn't describe. None of these numbers for the holes counts as a value, since in r²SCAN another valley at a point near k = (0, 0, 0.67), or a flat stretch of the band, lies within 0.05 eV of their edge, and the model leaves that out.", "The remaining notes are on the crystal's structure and ground state.", "The crystal lies 13 meV per atom above another structure of this formula, a measured one (COD 1528966) in space group P2_1/c."]}, "run_times": {"this_property": ["r²SCAN DFPT Γ-point phonons, permittivity and Born charges with their ground state (12 atoms, 75 k-points, further k-points of its own for the field's response): 21 s on 16 vCPUs (Intel Xeon).", "r²SCAN single point with band energies, 2 runs (12 atoms, 75 k-points, bands at 197 k-points): 9 s each on 16 vCPUs.", "r²SCAN single point with band energies, 4 runs (12 atoms, 75 k-points): from 4 s to 6 s (both of those: bands at 1 k-point) on 4 vCPUs (Intel Xeon), summing to 19 s.", "Together these used 12 vCPU-minutes."]}}